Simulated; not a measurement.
{"formula": "SrPdZrS3", "space_group": "P2_1/m", "property": "optical response and colour of a metal", "method": {"name": "r²SCAN", "program": "dft", "known_error": "In our tests on 21 metals, its reflectance near 633 nm missed the measured one by 4 percentage points in the median, but by 19 to 28 in copper, TiN and AuAl₂, and in an earlier test by 38 in VN."}, "notes": ["The spectrum is that of independent particles, without local fields or spin–orbit coupling. The free electrons' damping isn't calculated, but taken as 0.1 eV. The transitions between bands are smeared by 0.1 eV, and their lifetimes, which would smooth peaks and dips, are left out.", "A reflectance is a flat surface's at normal incidence, and the colour is that of its mirror reflection in daylight. They and ε are means over polarisations. The film is free-standing and has that mean ε, and the sunlight is AM1.5G. The sphere is far smaller than the wavelength, and a value for a range is a mean over photon energy."], "caution": "The crystal's structure or ground state is in some doubt; see the notes after the results.", "structure": {"cell": {"a": 7.654, "b": 3.824, "c": 9.07, "beta": 107.58}, "sites": [["Sr", "2e", 0.2354, 0.25, 0.2711], ["Pd", "2e", 0.1247, 0.25, 0.5872], ["Zr", "2e", 0.6937, 0.25, 0.1783], ["S", "2e", 0.0864, 0.25, 0.8493], ["S", "2e", 0.5632, 0.25, 0.8704], ["S", "2e", 0.6992, 0.25, 0.4555]], "relaxed_in": "r²SCAN", "starting_structure": "a calculated one from the Alexandria database"}, "values": {"unscreened_plasma_energy_of_free_electrons_eV": null, "polarisation_of_plasmon_and_onset": "none, as they are those of the mean ε", "lowest_plasmon_eV": null, "interband_onset_eV": null, "reflectance_percent": {"450 nm": 31, "550 nm": 29, "633 nm": 27, "650 nm": 27}, "permittivity_at_633_nm": {"ε1": 9.7, "ε2": 2.7}, "interband_ε2": {"0.5 eV": 8.8, "0.75 eV": 2.0, "1 eV": 2.8, "1.25 eV": 2.0, "1.5 eV": 1.7, "2 eV": 2.8, "3 eV": 6.2, "5 eV": 6.1}, "colour_CIELAB": {"L*": 61, "a*": -2, "b*": -2, "C*": 3}, "sunlight_absorbed_by_an_opaque_piece_percent": 73, "daylight_through_a_10_nm_film_percent": 58, "width_of_hyperbolic_range_eV": 0.11, "absorption_of_a_small_sphere_in_water_um2_per_um3": {"400 to 700 nm": 7.0, "700 to 1350 nm": 2.4}, "mean_interband_ε2_from_800_to_2500_nm": 2.7}, "ground_state": {"method": "r²SCAN", "program": "dft", "energy_above_hull_meV_per_atom": 24, "magnetic_order": "none"}, "notes_on_the_results": {"notes": ["In this method it is a semimetal, whose few free carriers depend on how the Fermi level is smeared. Their plasma energy comes out about 0.7 eV (0.7 along b, 0.7 perpendicular to the bc plane and 0.5 along c), which is too rough to count as a value, and the plasmon gets none either.", "Up to 8 eV, the mean ε₂ of the transitions between bands has local peaks of 7.0 at 3.8 eV and 8.8 at 6.3 eV. It is already over 1 at 0.3 eV, the lowest energy that is looked at, so no onset is given.", "At 633 nm, depending on the polarisation, the reflectance runs from 24 to 29%, a contrast of 5 points.", "Between 0.5 and 5 eV, a small sphere of it in water absorbs with its most prominent peak at 0.72 eV, where its cross-section for each volume is 7.7 μm² per μm³ and ε is −2.7 + 3.4i for the polarisation that absorbs most. By 5 eV that cross-section has risen further, to 25. The sphere's plasmon needs ε₁ near −3.5 and a small ε₂.", "From 0.58 eV to 0.69 eV the crystal is hyperbolic: ε₁ is negative for one polarisation and positive for another, and in both larger in size than ε₂. The loss matters least at 0.64 eV, where ε is −7.6 + 6.4i along b and 8.2 + 1.8i nearly perpendicular to the ab plane. Its lower end is set by the negative ε₁, and just beyond it ε is −12 + 12i along b. Its upper end is set by the negative ε₁, and just beyond it ε is −3.8 + 3.9i along b.", "The remaining notes are on the crystal's structure and ground state.", "The ground state's bands, in r²SCAN, touch or overlap only slightly, and that functional can close a real gap."]}, "run_times": {"this_property": ["r²SCAN single point with independent-particle optics (12 atoms, 240 k-points, 120-point k-mesh for the optics, 162 bands, k·p interpolation between the k-points): 38 s on 16 vCPUs (AMD EPYC)."]}}